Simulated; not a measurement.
{"formula": "Sr2NiCu3Sb4", "space_group": "P-4m2", "property": "Bader charges", "method": {"name": "r²SCAN, with Bader's analysis of the density", "program": "our DFT code", "known_error": "In our tests on over 100 crystals, our DFT code's and VASP's mean charges of an element differed by 0.01 e in the median, and by about 0.3 e at most, in perchlorates, where our DFT code's match a calculation with all the electrons."}, "notes": ["Sites are numbered by element in the order of the structure's list, and are given only where an element's atoms differ by 0.05 e or more.", "A Bader charge is not an oxidation state: in a salt it's usually smaller, and in an alloy it also counts how the atoms share the space.", "Our own script averages the atoms' charges, and gives any maximum of the density on a bond between two like atoms of a non-metal or metalloid to those atoms.", "Electrons between the atoms, as in an electride, count as an atom's unless the density has a maximum there.", "The values leave out spin–orbit coupling."], "values": {"mean_charges_e": {"Sr": 1.41, "Ni": -0.25, "Cu": -0.17, "Sb": -0.51}, "charges_of_unlike_sites_e": {"Cu1": -0.1, "Cu2": -0.21, "Sb1": -0.37, "Sb2": -0.36, "Sb3": -0.66}, "mean_basin_volumes_Å3": {"Sr": 19.3, "Ni": 16.7, "Cu": 16.6, "Sb": 28.8}}, "structure": {"cell": {"a": 4.562, "c": 10.576}, "sites": [["Sr", "2g", 0, 0.5, 0.2361], ["Ni", "1a", 0, 0, 0], ["Cu", "1b", 0.5, 0.5, 0], ["Cu", "2g", 0, 0.5, 0.6337], ["Sb", "1c", 0.5, 0.5, 0.5], ["Sb", "1d", 0, 0, 0.5], ["Sb", "2g", 0, 0.5, 0.8777]], "relaxed_in": "r²SCAN", "starting_structure": "a calculated one from the Alexandria database"}, "ground_state": {"method": "r²SCAN", "program": "our DFT code", "energy_above_hull_meV_per_atom": 67, "magnetic_order": "none"}, "run_times": {"this_property": ["Our DFT code, r²SCAN single point with Bader charges (10 atoms, 384 k-points): 63 s on 4 vCPUs (AMD EPYC)."]}}